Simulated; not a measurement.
{"formula": "Cu8GaAl2", "space_group": "C2/m", "property": "electric field gradients and quadrupole couplings", "method": {"name": "r²SCAN", "program": "dft", "known_error": "In our tests on 74 crystals, 83 quadrupole couplings of various elements lay typically 10% from the measured ones, and within 25% four times in five, though small ones can be far off."}, "notes": ["The gradients are for atoms at rest. Vzz is the tensor's principal value of largest size. A coupling is the size of eQVzz/h, for the isotope's tabulated quadrupole moment Q (Stone, IAEA, INDC(NDS)-0833, 2021). A site's number counts its element's sites in the structure's order."], "caution": "Some of these results are doubtful; see the notes after them.", "structure": {"cell": {"a": 12.978, "b": 3.711, "c": 5.833, "beta": 107.25}, "sites": [["Cu", "4i", 0.0919, 0, 0.4518], ["Cu", "4i", 0.1794, 0, 0.9095], ["Cu", "4i", 0.3596, 0, 0.8137], ["Cu", "4i", 0.4583, 0, 0.2746], ["Ga", "2a", 0, 0, 0], ["Al", "4i", 0.2789, 0, 0.3523]], "relaxed_in": "r²SCAN", "starting_structure": "a calculated one from the Alexandria database"}, "values": {"sites": {"Cu1": {"Vzz_1e21_V_per_m2": 1.78, "asymmetry": 0.13, "Vzz_axis": "at 47° to its shortest bond (to Al)", "isotope": "63Cu", "quadrupole_coupling_size_MHz": 9.47, "highest_NQR_line_MHz": 4.75}, "Cu2": {"Vzz_1e21_V_per_m2": 0.83, "asymmetry": 0.68, "Vzz_axis": "at 34° to its shortest bond (to Al)", "isotope": "63Cu", "quadrupole_coupling_size_MHz": 4.4, "highest_NQR_line_MHz": 2.36}, "Cu3": {"Vzz_1e21_V_per_m2": -2.71, "asymmetry": 0.56, "Vzz_axis": "at 29° to its shortest bond (to Cu)", "isotope": "63Cu", "quadrupole_coupling_size_MHz": 14.4, "highest_NQR_line_MHz": 7.58}, "Cu4": {"Vzz_1e21_V_per_m2": 1.12, "asymmetry": 0.42, "Vzz_axis": "at 17° to its shortest bond (to Al)", "isotope": "63Cu", "quadrupole_coupling_size_MHz": 5.96, "highest_NQR_line_MHz": 3.07}, "Ga": {"Vzz_1e21_V_per_m2": -1.15, "asymmetry": 0.46, "isotope": "69Ga", "quadrupole_coupling_size_MHz": 4.77, "highest_NQR_line_MHz": 2.47}, "Al": {"Vzz_1e21_V_per_m2": 0.3, "asymmetry": 0.6, "isotope": "27Al", "quadrupole_coupling_size_MHz": 1.08, "highest_NQR_line_MHz": 0.305}}}, "ground_state": {"method": "r²SCAN", "program": "dft", "energy_above_hull_meV_per_atom": 25, "magnetic_order": "none"}, "notes_on_the_results": {"notes": ["At Cu1, a coarser mesh of k-points changes the gradient by 7%.", "At Cu2, a coarser mesh of k-points changes the gradient by 11%.", "At Cu4, a coarser mesh of k-points changes the gradient by 11%.", "By Löwdin's projections, Cu1's d orbitals hold 9.75 electrons, and dxy + dx²−y² − (dxz + dyz)/2 − dz² is +0.01, with z along the axis of Vzz; Cu3's d orbitals hold 9.74 electrons, and dxy + dx²−y² − (dxz + dyz)/2 − dz² is −0.03, with z along the axis of Vzz; Cu4's d orbitals hold 9.76 electrons, and dxy + dx²−y² − (dxz + dyz)/2 − dz² is +0.02, with z along the axis of Vzz. These counts move charge from anions to cations, so they compare only between sites with like neighbours, and to about 0.03 electron. A positive imbalance makes Vzz more positive, but uneven p orbitals, which aren't counted, often outweigh it.", "At Ga and Al, a coarser mesh of k-points may change the gradient by up to a quarter, or by 0.04 × 10²¹ V/m² where it is small."]}, "run_times": {"this_property": ["r²SCAN single point with electric field gradients, 2 runs (11 atoms): 21 s (784 k-points) and 43 s (1,536 k-points) on 16 vCPUs (AMD EPYC).", "r²SCAN single point (11 atoms, 784 k-points): 33 s on 16 vCPUs (AMD EPYC).", "Together these used 26 vCPU-minutes."]}}